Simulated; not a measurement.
{"formula": "C20H8F10O4", "space_group": "P-1", "property": "effective masses", "method": {"name": "r²SCAN+rVV10 without spin–orbit coupling or phonons, as the bare bands' conductivity masses, averaged over each edge's carriers at 300 K", "program": "The DFT code and BoltzTraP2 26.3.1"}, "notes": ["A carrier's mass is the harmonic mean over directions.", "The distance to the next band is the least at one k-point, among the states within 0.1 eV of the edge.", "Values are capped at 50 mₑ. A heavier mass is only rough, and the interpolation's noise can make it far too light.", "Coordinates of k are in the reciprocal axes of the conventional cell.", "The remaining notes are on the crystal's structure and ground state.", "In a crystal of molecules, the gap in r²SCAN+rVV10 was typically 35 to 45% narrower than by G₀W₀ in our tests."], "caution": "The crystal's structure or ground state is in some doubt; see the notes after the results.", "structure": {"cell": {"a": 4.437, "b": 5.505, "c": 18.163, "alpha": 95.35, "beta": 92.42, "gamma": 100.5}, "sites": [["C", "2i", 0.0655, 0.1107, 0.4842], ["C", "2i", 0.2802, 0.1147, 0.4339], ["C", "2i", 0.2966, 0.5933, 0.1383], ["C", "2i", 0.2554, 0.4744, 0.6831], ["C", "2i", 0.3203, 0.7034, 0.8099], ["C", "2i", 0.4048, 0.3467, 0.4039], ["C", "2i", 0.3644, 0.3987, 0.0917], ["C", "2i", 0.4202, 0.6346, 0.2109], ["C", "2i", 0.3873, 0.5123, 0.7614], ["C", "2i", 0.4398, 0.7494, 0.8826], ["H", "2i", 0.0131, 0.719, 0.4975], ["H", "2i", 0.0095, 0.4691, 0.6809], ["H", "2i", 0.3651, -0.0509, 0.4147], ["H", "2i", 0.3021, 0.3043, 0.6541], ["O", "2i", 0.3282, 0.5457, 0.4194], ["O", "2i", 0.3815, 0.686, 0.645], ["F", "2i", 0.1101, 0.7363, 0.1138], ["F", "2i", 0.1314, 0.8477, 0.7866], ["F", "2i", 0.2417, 0.354, 0.0228], ["F", "2i", 0.3449, 0.8217, 0.2544], ["F", "2i", 0.3658, 0.9314, 0.9275]], "relaxed_in": "r²SCAN+rVV10", "starting_structure": "a measured one from the Crystallography Open Database"}, "values": {"electron_mass_mₑ": 4.2, "electron_masses_by_direction_mₑ": {"at 4° from the normal to the bc plane": 1.7, "at 2° from b": 7.9, "normal to the ab plane": "over 50"}, "electron_density_of_states_mass_mₑ": 3.9, "effective_density_of_conduction_states_at_300_K_per_cm3": 2e+20, "conduction_bottom_at": "Γ", "distance_to_the_next_conduction_band_eV": 1.44, "hole_mass_mₑ": 3.5, "hole_masses_by_direction_mₑ": {"at 10° from [110]": 1.4, "at 3° from [1−10]": 8.6, "normal to the ab plane": "over 50"}, "hole_density_of_states_mass_mₑ": 4.5, "effective_density_of_valence_states_at_300_K_per_cm3": 2.4e+20, "valence_top_at": "zone-boundary point k = (0.5, −0.5, 0)", "distance_to_the_next_valence_band_eV": 0.01}, "ground_state": {"method": "r²SCAN+rVV10", "program": "dft", "energy_above_hull_meV_per_atom": 344, "magnetic_order": "none"}, "notes_on_the_results": {"notes": ["Electrons, whose edge lies at Γ: 1.71 mₑ at 4° from the normal to the bc plane, 7.91 at 2° from b and 19000 normal to the ab plane, with a harmonic mean of 4.21. Their density-of-states mass, with all bands and valleys, is 3.93 mₑ. At the edge's own wavevector, the next band lies 1.44 eV higher. Among the states within 0.1 eV of the edge, that vertical distance is no smaller.", "Holes, whose edge lies at the zone-boundary point k = (0.5, −0.5, 0): 1.35 mₑ at 10° from [110], 8.58 at 3° from [1−10] and over 6600 normal to the ab plane, with a harmonic mean of 3.49. Their density-of-states mass, with all bands and valleys, is 4.52 mₑ. At the edge's own wavevector, the next band lies 0.17 eV lower. Among the states within 0.1 eV of the edge, that vertical distance falls to about 0.01 eV.", "The remaining notes are on the crystal's structure and ground state.", "The crystal's relaxation moved far from the starting structure.", "Its volume ends 11% smaller and its cell's a ends 15% shorter than in the measured structure from which it began. The calculation leaves out thermal and zero-point expansion."], "on_the_method": {"known_error": "We have no test on crystals of molecules or on bands as narrow as its electrons' and holes', whose masses depend strongly on the functional, and whose real carriers often hop as small polarons."}}, "run_times": {"this_property": ["r²SCAN+rVV10 single point with band energies, 5 runs (42 atoms, 24 k-points): from 24 s (bands at 71 k-points) to 61 s (bands at 303 k-points) on 16 vCPUs (Intel Xeon), summing to 3.5 min.", "BoltzTraP2, band interpolation and Boltzmann transport (42 atoms, 4 bands, 604 irreducible k-points): 7 s on 4 vCPUs (Intel Xeon).", "Together these used 57 vCPU-minutes."]}}